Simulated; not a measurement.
{"formula": "K3TaCl2F6", "space_group": "P-3m1", "property": "relaxed structure and formation energy", "method": {"name": "r²SCAN", "program": "dft", "known_error": "On oxides and halides in our tests, it missed measured formation enthalpies by 0.07 eV per atom and volumes by 1% on average. Its competing phases and elements may have used any of our builds. Put on one zero, their energies agreed within 0.13 meV per atom in nine of ten, but about one magnetic run in fifty ended in another state."}, "notes": ["The values with spin–orbit coupling rest on a further run, with no atom moved. All the others leave it out.", "The hull is built from a list of measured and predicted phases of these elements, in the same method. Most of those were relaxed by a learned potential and then loosely by DFT, which in a few left the potential's cell as it was.", "In our tests the cohesive energies of 22 transition metals missed by 0.4 eV per atom on average, and a compound carries its elements' errors in proportion.", "The formation energy is relative to bcc K, bcc Ta, Cl₂ molecules and F₂ molecules.", "Our list of phases has no other structure of this formula, so none was compared.", "The gap of a halide in r²SCAN is typically 25 to 35% too narrow, by our tests.", "With spin–orbit coupling a gap in r²SCAN is usually too narrow, so it needn't be nearer the real one than the gap without."], "values": {"formation_energy_eV_per_atom": -3.057, "energy_above_hull_meV_per_atom": 31, "cohesive_energy_eV_per_atom": 4.59, "band_gap_eV": 4.31, "gap_is_direct": true, "least_direct_gap_eV": 4.31, "density_g_per_cm3": 3.33, "volume_Å3_per_atom": 20.05, "magnetic_order": "none", "formation_energy_with_spin_orbit_eV_per_atom": -3.055, "band_gap_with_spin_orbit_eV": 4.16, "least_direct_gap_with_spin_orbit_eV": 4.16, "dimensions_of_bonding": 3, "is_polar": false, "nearest_neighbours_Å": {"Ta–F": 1.91, "K–F": 2.94, "K–Cl": 3.1}, "neighbours": {"K": "4 F at 2.94 Å and 4 Cl (2 at 3.10 and 2 at 3.27 Å) [KF₄Cl₄ hexagonal bipyramid]", "Ta": "6 F at 1.91 Å [TaF₆ octahedron]", "Cl": "6 K (3 at 3.10 and 3 at 3.27 Å)", "F": "1 Ta at 1.91 Å and 2 K at 2.94 Å"}, "shortest_distances_of_other_pairs_Å": {"K–K": 3.96}, "lowest_mixture_of_other_formulas": [{"formula": "KTaF6", "space_group": "P4_2/mcm", "share_of_atoms": 0.667, "formation_energy_eV_per_atom": -3.513, "structure_is_from": "the Materials Project"}, {"formula": "KCl", "space_group": "Fm-3m", "share_of_atoms": 0.333, "formation_energy_eV_per_atom": -2.238, "structure_is_from": "the Materials Project"}], "energy_above_that_mixture_meV_per_atom": 31}, "structure": {"cell": {"a": 7.927, "c": 4.422}, "sites": [["K", "3e", 0.5, 0, 0], ["Ta", "1b", 0, 0, 0.5], ["Cl", "2d", "1/3", "2/3", 0.4714], ["F", "6i", 0.1144, 0.8856, 0.7452]], "relaxed_in": "r²SCAN", "before_relaxation": {"source": "a calculated one from the Alexandria database", "space_group": "C2/m", "cell": {"a": 14.13, "b": 8.017, "c": 4.501, "beta": 91.35}, "sites": [["K", "2a", 0, 0, 0], ["K", "4e", 0.25, 0.25, 0], ["Ta", "2d", 0, 0.5, 0.5], ["Cl", "4i", 0.1675, 0, 0.4622], ["F", "4i", 0.3876, 0, 0.7348], ["F", "8j", 0.0566, 0.3282, 0.7463]]}}, "notes_on_the_results": {"notes": ["DFT reaches this structure both by itself and after a learned potential has taken the relaxation's first steps. No distortion of lower symmetry was looked for, except any that an order of spins or orbitals brings, so the crystal may be unstable against one.", "The crystal's relaxation began in space group C2/m with 12 atoms in the primitive cell, and ended within 0.03 Å of the higher symmetry of space group P-3m1.", "No moments survive from a start with parallel spins.", "The band gap is direct, at Γ."]}, "run_times": {"relaxation_and_ground_state": ["The learned potential PET-MAD, first guess at the structure, which DFT may not use (12 atoms): 12 s on 4 vCPUs (AMD EPYC).", "r²SCAN single point, 3 runs (12 atoms): from 3 s (24 k-points) to 11 s (36 k-points, spin-polarised) on 4 vCPUs (AMD EPYC), summing to 20 s.", "r²SCAN relaxation, 2 runs (12 atoms): 5 s (24 k-points, 4 steps) and 10 s (36 k-points, 6 steps) on 4 vCPUs (AMD EPYC).", "r²SCAN relaxation (12 atoms, 150 k-points, 2 steps): 5 s on 16 vCPUs (AMD EPYC).", "r²SCAN single point with band energies (12 atoms, 36 k-points, bands at 92 k-points): 4 s on 16 vCPUs (AMD EPYC).", "r²SCAN single point with band energies (12 atoms, 36 k-points, bands at 5 k-points): 6 s on 4 vCPUs (AMD EPYC).", "r²SCAN+SOC single point with band energies, 2 runs (12 atoms, 24 k-points): 5 s (bands at 9 k-points) and 13 s (with a search for the band edges over many further k-points) on 16 vCPUs (Intel Xeon).", "Together these used 11 vCPU-minutes."]}}